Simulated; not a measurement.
{"formula": "Cu4ZrS4", "space_group": "I-42m", "property": "piezoelectric response", "method": {"name": "r²SCAN, from the Berry phases and stresses of strained cells, the Born charges and the vibrations at Γ, at 0 K", "program": "dft", "known_error": "In our tests of r²SCAN on three crystals like wurtzite, d₃₃ was 2 to 20% from the measured one, and a soft crystal's coefficients, or those whose electrons' and atoms' parts largely cancel, can be much further off."}, "notes": ["The coefficients are the independent ones of one domain, in Voigt's notation, with x along a and y in the plane of a and b. e is for a held strain, and d for a free crystal. Both change sign in the inverted crystal.", "The remaining notes are on the crystal's structure and ground state.", "r²SCAN puts Cu's and Ag's filled d levels too high, so such a compound's gap is typically 0.6 to 1.1 eV too narrow, and can close."], "structure": {"cell": {"a": 5.545, "c": 10.742}, "sites": [["Cu", "4c", 0, 0.5, 0], ["Cu", "4e", 0, 0, 0.2608], ["Zr", "2a", 0, 0, 0], ["S", "8i", 0.2486, 0.2486, 0.3719]], "relaxed_in": "r²SCAN", "starting_structure": "a calculated one, made by putting other elements into a structure from the Materials Project or the Crystallography Open Database and relaxing it with the learned potential PET-OMat"}, "values": {"largest_longitudinal_e_C_per_m2": 0.09, "largest_longitudinal_d_pC_per_N": 1.1, "largest_shear_d_pC_per_N": 3.3, "size_of_hydrostatic_d_pC_per_N": 0.0, "largest_longitudinal_g_mV_m_per_N": 12.3, "largest_thickness_coupling_k2_percent": 0.1, "largest_shear_thickness_coupling_k2_percent": 0.3, "largest_clamped_film_e31f_C_per_m2": 0.15, "largest_harvesting_figure_GPa": 0.29, "e_C_per_m2": {"e14": -0.04, "e36": -0.15}, "d_pC_per_N": {"d14": -1.1, "d36": -3.3}, "elastic_constants_GPa": {"C11": 132, "C12": 51.0, "C13": 62.4, "C33": 111, "C44": 34.0, "C66": 46.9}}, "ground_state": {"method": "r²SCAN", "program": "dft", "energy_above_hull_meV_per_atom": 59, "magnetic_order": "none"}, "notes_on_the_results": {"notes": ["The longitudinal e is largest in size along (x, y, z) = (0.58, 0.58, 0.58), at −0.09 C/m². Of that, 0.00 comes from the electrons with the atoms held, and −0.09 from the atoms' shifts, to which the vibration at 424 cm⁻¹ (75% S and 22% Zr, by kinetic energy) gives −0.16.", "A plate's most nearly longitudinal thickness vibration has a coupling k² of up to 0.1%, with the plate's normal along (x, y, z) = (0.56, 0.56, 0.61). Along it, the static permittivity with the cell held is 9.7, and the stiffness against stretching is 131 GPa. A shear thickness vibration's k² is up to 0.3%, with the normal along (x, y, z) = (0.68, 0.00, 0.74). Its motion is along (x, y, z) = (0.00, 1.00, 0.00), with an e of 0.10 C/m² in size and a stiffness at zero field of 39.9 GPa. The static permittivity along that normal is 9.6.", "In a film that its substrate holds in the plane, the transverse coefficient e₃₁,f, which is the charge on its faces for a stretch in the plane, is up to 0.15 C/m² in size, with the film's normal along c. With that normal, e₃₁,f is −0.15 C/m² for a stretch along (x, y, z) = (0.71, 0.71, 0.00), against +0.15 for one across that. Of the −0.15, −0.04 comes from the electrons with the atoms held, and −0.11 from the atoms' shifts, to which the vibration at 426 cm⁻¹ (78% S and 21% Zr, by kinetic energy) gives −0.18. The harvesting figure e₃₁,f²/ε is up to 0.29 GPa, with the normal along c, where the film's relative permittivity is 9.4.", "In size, the largest longitudinal d is 1.1 pC/N, along (x, y, z) = (0.58, 0.58, 0.58). The largest voltage coefficient g of a plate with electrodes on its faces, which is d over the free crystal's permittivity, both along its normal, is 12.3 mV m/N, along (x, y, z) = (0.58, 0.58, 0.58). The largest shear coefficient of any cut is 3.3 pC/N in size, with the field along c, and the shear in the plane normal to the field. The crystal isn't polar, so an equal pressure on all sides gives no polarisation."]}, "run_times": {"this_property": ["r²SCAN DFPT Γ-point phonons, permittivity and Born charges with their ground state (9 atoms, 5×5×5 k-mesh, further k-points of its own for the field's response): 61 s on 16 vCPUs (Intel Xeon).", "r²SCAN single point with Berry-phase polarisation, 5 runs (9 atoms, 5×5×5 k-mesh): 12 to 21 s each on 4 vCPUs (Intel Xeon), summing to 84 s.", "Together these used 22 vCPU-minutes."]}}